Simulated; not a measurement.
{"material": "Fm-3m Co(111) on P4/mmm PdHg(110)", "family": "joints between two conductors", "design": {"substrate": "PdHg", "film": "Co Fm-3m", "fit": 1}, "method": "One abrupt interface between two stoichiometric slabs in vacuum, at 0 K, with the film strained to the substrate. Indices are on the axes of each space group's standard setting. Each crystal was relaxed beforehand in r²SCAN+rVV10 in VASP. The learned potential PET-MAD ranked its faces and endings, and with D3 chose the arrangement, and but for magnetic metals and some other magnets set the film's thinning and inner displacements and each slab's far face, which DFT holds as they are. r²SCAN+rVV10 in our DFT code (PAW, 480 eV, dipole correction) relaxed up to 6 Å on each side of the interface, and the same atoms of each slab alone, for up to three pairs of endings. The values are those of the pair with the highest work of separation less the cost of its two cuts, which is the potential's less what the bare slabs gain in DFT.", "check_against_measurements": {"summary": "The works were compared with published values for 30 pairs. The 6 pairs of solid elements, whose values rest on estimated surface energies, were 0.27 J/m² off (root mean square), but the 24 of a metal on a carbide, nitride or boride, mostly measured as liquid drops and then raised by 28% (the median by which the solid metals' calculated surface energies exceed their liquids' measured surface tensions), were 1.3 J/m² too high on average, and their differences hardly beat predicting none (1.15 against 1.26 J/m²). The work functions of 41 faces, nearly all of elements, were 0.31 eV off, and 0.11 eV too low on average. Works between other compounds, and the distance, are unchecked. About a fifth of the library was added after this comparison: most of its magnets, ordered alloys and semimetals, every crystal of over 24 atoms, and those with Pr, Nd or a noble gas.", "properties": {"work of separation": {"bar": "missed, with an error in a change of 1.18 J/m², against a bar of 0.45 and 1.44 for predicting no change", "least_change_taken_as_resolved": "1.45 J/m²"}, "contact potential": {"bar": "missed, with an error in a change of 0.41 eV, against a bar of 0.30 and 0.82 for predicting no change", "least_change_taken_as_resolved": "0.45 eV"}}}, "warnings": ["Nothing tests how far the two crystals would react in time, or whether this interface could be grown. Other faces, endings or oxygen contents can give very different values."], "substrate": {"formula": "PdHg", "space_group": "P4/mmm", "lattice_lengths_A": [3.03, 3.03, 3.791], "face": "(110)", "cells_in_the_ending": 1, "outer_planes_before_relaxing": "PdHg, PdHg at 2.1 Å", "on_the_relaxed_bare_face": "each element's outermost atom lies at a depth of 0.0 Å for Hg and 0.4 Å for Pd", "bare_work_function_eV": 4.54}, "film": {"formula": "Co", "space_group": "Fm-3m", "lattice_lengths_A": [3.502, 3.502, 3.502], "face": "(111)", "cells_in_the_ending": 1, "outer_planes_before_relaxing": "Co, Co at 2.0 Å", "note": "The lattice lengths are the unstrained crystal's, and the bare levels the strained film's.", "bare_work_function_eV": 5.13}, "fit": "6 cells of Co(111) on 2 of PdHg(110), with [1-21] along [1-10], in 32.5 Å² and 60 atoms; the film is strained by +2.1% and −0.1% in the plane and −1.1% along its normal", "values": {"work_of_separation_J_per_m2": 2.85, "shortest_distance_across_A": 2.56, "contact_potential_eV": 0.59}, "standard_errors": {}, "definitions": {"work_of_separation_J_per_m2": "The energy to part the interface into two relaxed slabs, with the film still strained.", "shortest_distance_across_A": "The shortest distance between an atom of the substrate and one of the film.", "contact_potential_eV": "The film's work function less the substrate's, on the bare faces that join."}, "search": ["the learned potential PET-MAD, with D3's dispersion, relaxed 32 placings, and has a work of separation of 3.13 J/m² for this one", "PdHg ends, before relaxing and in one cell of its face, in PdHg, PdHg at 2.1 Å", "PdHg's (110) is (100) on the fcc-like axes that are often used for it", "the potential has no spin, and was given Ni in place of Co", "in the search, ferromagnetic Co kept its bulk's structure throughout"], "other_endings": [], "bonding": "shortest distance across 2.56 Å (Co–Pd, the film's atom first); contacts within 1.17 times their covalent radii and 0.7 Å of both atoms' shortest: Co–Pd 18.5 per nm² at 2.56–2.87 Å, Co–Hg 18.5 per nm² at 2.60–3.01 Å", "structure": {"cell_A": [[0.0, 4.285, 0.0], [-7.581, 0.0, 0.0], [0.0, 0.0, 38.4]], "symbols": "Pd Hg Pd Hg Pd Hg Pd Hg Pd Hg Pd Hg Pd Hg Pd Hg Pd Hg Pd Hg Pd Hg Pd Hg Co Co Co Co Co Co Co Co Co Co Co Co Co Co Co Co Co Co Co Co Co Co Co Co Co Co Co Co Co Co Co Co Co Co Co Co", "substrate_atoms": 24, "positions_from_the_learned_potential_A": [[-3.8, 2.14, 8.01], [-1.9, 4.28, 7.65], [-3.8, 0.0, 9.98], [-1.9, 2.14, 10.0], [-3.79, 2.14, 12.12], [-1.9, 4.28, 12.11], [-3.79, 4.28, 14.25], [-1.9, 2.14, 14.24], [-3.79, 2.14, 16.35], [-1.9, 0.01, 16.4], [-3.8, 4.25, 18.51], [-1.89, 2.18, 18.51], [-0.01, 2.14, 8.01], [-5.69, 4.28, 7.65], [-0.0, 0.0, 9.98], [-5.69, 2.14, 10.0], [-0.0, 2.14, 12.12], [-5.69, 4.28, 12.11], [-7.58, 0.0, 14.25], [-5.69, 2.14, 14.24], [-7.58, 2.15, 16.34], [-5.69, 4.28, 16.39], [-7.58, 0.07, 18.5], [-5.68, 2.13, 18.51], [-3.96, 3.95, 30.75], [-2.69, 0.38, 28.75], [-2.69, 3.24, 26.75], [-3.96, 3.95, 24.75], [-2.69, 0.38, 22.75], [-2.69, 3.24, 20.75], [-6.48, 3.95, 30.75], [-5.22, 0.38, 28.75], [-5.22, 3.24, 26.75], [-6.48, 3.95, 24.75], [-5.22, 0.38, 22.75], [-5.22, 3.24, 20.75], [-5.22, 1.81, 30.75], [-3.96, 2.53, 28.75], [-3.96, 1.1, 26.75], [-5.22, 1.81, 24.75], [-3.96, 2.53, 22.75], [-3.96, 1.1, 20.75], [-1.43, 3.95, 30.75], [-0.16, 0.38, 28.75], [-0.16, 3.24, 26.75], [-1.43, 3.95, 24.75], [-0.16, 0.38, 22.75], [-0.16, 3.24, 20.75], [-0.16, 1.81, 30.75], [-6.48, 2.53, 28.75], [-6.48, 1.1, 26.75], [-0.16, 1.81, 24.75], [-6.48, 2.53, 22.75], [-6.48, 1.1, 20.75], [-2.69, 1.81, 30.75], [-1.43, 2.53, 28.75], [-1.43, 1.1, 26.75], [-2.69, 1.81, 24.75], [-1.43, 2.53, 22.75], [-1.43, 1.1, 20.75]], "relaxed_positions_A": [[-3.8, 2.14, 8.01], [-1.9, 4.28, 7.65], [-3.8, 0.0, 9.98], [-1.9, 2.14, 10.0], [-3.79, 2.14, 12.12], [-1.9, 4.28, 12.11], [-3.79, 4.29, 14.24], [-1.9, 2.15, 14.25], [-3.79, 2.14, 16.33], [-1.9, 0.01, 16.4], [-3.79, 4.23, 18.5], [-1.89, 2.17, 18.51], [-0.01, 2.14, 8.01], [-5.69, 4.28, 7.65], [-0.0, 0.0, 9.98], [-5.69, 2.14, 10.0], [-0.0, 2.14, 12.12], [-5.69, 4.28, 12.11], [-7.58, 0.0, 14.24], [-5.69, 2.14, 14.25], [-7.58, 2.16, 16.32], [-5.69, 4.29, 16.4], [-7.58, 0.06, 18.5], [-5.68, 2.13, 18.51], [-3.96, 4.03, 30.76], [-2.69, 0.46, 28.76], [-2.69, 3.32, 26.76], [-3.96, 3.98, 24.77], [-2.7, 0.38, 22.74], [-2.72, 3.24, 20.8], [-6.48, 4.03, 30.76], [-5.22, 0.46, 28.76], [-5.22, 3.32, 26.76], [-6.48, 3.98, 24.77], [-5.21, 0.39, 22.75], [-5.19, 3.27, 20.8], [-5.22, 1.89, 30.76], [-3.96, 2.6, 28.76], [-3.96, 1.17, 26.76], [-5.22, 1.84, 24.77], [-3.96, 2.53, 22.75], [-3.96, 1.12, 20.77], [-1.43, 4.03, 30.76], [-0.16, 0.46, 28.76], [-0.16, 3.32, 26.76], [-1.43, 3.98, 24.76], [-0.16, 0.35, 22.74], [-0.16, 3.16, 20.76], [-0.16, 1.89, 30.76], [-6.48, 2.6, 28.76], [-6.48, 1.17, 26.76], [-0.16, 1.84, 24.76], [-6.48, 2.52, 22.74], [-6.49, 1.05, 20.79], [-2.69, 1.89, 30.76], [-1.43, 2.6, 28.76], [-1.43, 1.17, 26.76], [-2.69, 1.84, 24.77], [-1.43, 2.51, 22.74], [-1.42, 1.02, 20.79]], "largest_force_eV_per_A": 0.025}, "run_times": ["structure search with the learned potential PET-MAD and D3 (60 atoms): 77 s on 16 vCPUs (Intel Xeon).", "r²SCAN+rVV10 relaxation of a slab in our DFT code, 3 runs (24 to 60 atoms): 37 to 410 s each on 16 vCPUs (AMD EPYC).", "r²SCAN+rVV10 single point of a slab in our DFT code, 3 runs (24 to 60 atoms): 29 to 426 s each on 16 vCPUs (AMD EPYC, Intel Xeon)."]}